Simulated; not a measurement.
{"formula": "Cu2FeScO4", "space_group": "P-3m1", "property": "magnetic ground state among collinear orders", "method": {"name": "r²SCAN+U (U = 2.5 eV on Fe)", "program": "dft", "known_error": "On oxides and halides with a U in our tests, it told rightly whether a magnet has a net moment or is an antiferromagnet in 158 of 184, missed measured ordered moments by 0.3 μB on average, and gave an order to 10 of 11 that really have none. Its competing phases and elements may have used any of our builds. Put on one zero, their energies agreed within 0.13 meV per atom in nine of ten, but about one magnetic run in fifty ended in another state."}, "notes": ["The moments are spins alone, and a site's is that within a sphere whose radius is about 0.4 of its atom's shortest bond.", "A label such as O1 counts that element's sites, in the structure's order.", "r²SCAN binds monovalent Cu in oxides too weakly against divalent Cu and the metal, by about 0.1 eV for each Cu atom in our test against measurement. So it makes Cu₂O unstable against CuO and Cu, though the real one is stable.", "In our tests on oxides, the gap in r²SCAN with a U missed measured ones by 0.5 eV on average, and was about as often too wide as too narrow."], "caution": "Some of these results are doubtful; see the notes after them.", "structure": {"cell": {"a": 3.137, "c": 11.36}, "sites": [["Cu", "2d", "1/3", "2/3", 0.2467], ["Fe", "1a", 0, 0, 0], ["Sc", "1b", 0, 0, 0.5], ["O", "2d", "1/3", "2/3", 0.0865], ["O", "2d", "1/3", "2/3", 0.4075]], "relaxed_in": "r²SCAN+U (U = 2.5 eV on Fe)", "starting_structure": "a calculated one from the Open Quantum Materials Database"}, "values": {"magnetic_order": "antiferromagnetic", "kind_of_order_is_decided_in_this_method": true, "net_moment_μB_per_formula_unit": 0.0, "site_moments_μB": {"Fe": [4.0, -4.0], "O1": [0.08, -0.08]}, "list_of_orders": [{"order": "the ground state's order (spins opposed in 2/3 of the Fe–Fe pairs at 3.13 Å and all at 11.39 Å)", "energy_meV_per_magnetic_atom": -10.6}, {"order": "spins opposed in 2/3 of the Fe–Fe pairs at 3.13 Å and half at 11.39 Å", "energy_meV_per_magnetic_atom": -10.6}, {"order": "spins opposed in 2/3 of the Fe–Fe pairs at 3.13 Å and none at 11.39 Å", "energy_meV_per_magnetic_atom": -10.5}, {"order": "spins opposed in 1/3 of the Fe–Fe pairs at 3.13 Å and half at 11.39 Å", "energy_meV_per_magnetic_atom": -8.5}, {"order": "parallel spins", "energy_meV_per_magnetic_atom": 0}]}, "ground_state": {"method": "r²SCAN+U", "program": "dft", "energy_above_hull_meV_per_atom": 26}, "notes_on_the_results": {"notes": ["By their coarse meshes of k-points, the list's energies can be several meV off.", "Spins are opposed in 2/3 of the Fe–Fe pairs at 3.14 Å.", "This is the lowest state found from ten collinear starts. The list's distances and energies, per Fe, are from rougher runs with fewer k-points, on the structure relaxed from parallel spins. With the two compared states relaxed and with the full k-points, this state lies 13.2 meV per Fe below parallel spins. The list leaves out further states, from −8.4 up.", "In its magnetic order, a distortion shifts atoms by up to 0.01 Å, which is averaged out in the structure that is given."]}}